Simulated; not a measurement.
{"formula": "Sr3Al2P4", "space_group": "C2/c", "property": "point defect", "of": {"defect": "La on Sr's site", "site": ["Sr", "4e", 0, 0.0983, 0.25]}, "method": {"name": "r²SCAN supercell at one k-point, searched from several starting structures in PBEsol, corrected for its size, and set against HSE06's band edges", "program": "VASP 6.6.1, with our DFT code for the band edges and the permittivity, and pydefect 0.10.1 for the correction", "known_error": "Twenty donors' levels were 0.15 eV from measured ones on average, but the seven deeper than 0.1 eV were 0.4 off and the worst 1.4; formation energies were 0.5 eV off for Schottky and Frenkel pairs, nearly all in halides, and a like calculation of neutral oxygen vacancies was 0.8 eV off."}, "notes": ["The remaining notes are on the crystal's structure and ground state.", "The gap in r²SCAN is typically 20 to 30% too narrow, by our tests."], "caution": "Some of these results are doubtful; see the notes after them.", "structure": {"cell": {"a": 13.199, "b": 10.184, "c": 6.682, "beta": 91.21}, "sites": [["Sr", "4e", 0, 0.0983, 0.25], ["Sr", "8f", 0.1226, 0.3692, 0.5427], ["Al", "8f", 0.2051, 0.1231, 0.9197], ["P", "8f", 0.1186, 0.3225, 0.0237], ["P", "8f", 0.1608, 0.0789, 0.5789]], "relaxed_in": "r²SCAN", "starting_structure": "a calculated one from the Materials Project"}, "values": {"host_band_gap_eV": 1.98, "stable_charges": [1, 0], "transition_levels": [{"charges": "+1/0", "above_valence_band_eV": null, "below_conduction_band_eV": null}], "formation_energy_with_fermi_level_at_valence_band_top_eV": {"+1": -0.83, "0": null, "-1": 3.2, "-2": 5.71}, "formation_energy_with_fermi_level_in_mid_gap_eV": 0.15, "growth_for_these_energies": {"favours_the_defect": "most", "chemical_potentials_from_elements_at_0_K_eV": {"La": -2.15, "Sr": -1.59}, "in_equilibrium_with": ["elemental Al", "solid AlP from the Materials Project", "solid LaP from the Materials Project"]}, "unpaired_electrons": {"+1": 0, "0": 1}}, "ground_state": {"method": "r²SCAN", "program": "our DFT code", "energy_above_hull_meV_per_atom": 0, "magnetic_order": "none"}, "notes_on_the_results": {"notes": ["Charges from +1 to −3 were calculated, in a supercell of 54 atoms whose images lie 10.2 Å apart. There, at one mean-value k-point, away from Γ, VASP relaxed 19 defect structures with PBEsol, and then, with r²SCAN, the best at each charge that the defect held. A relaxation stops, often at its first step in the second functional, once it is predicted to gain under 4 meV more in the first or 8 meV in the second, and that gain is counted. One that runs out of steps may have up to 50 meV left. The size correction (after Kumagai and Oba) uses a static permittivity of 13.3 to 17.2 by axis. Of two sites it is on the one that is lowest at a charge of +1, by 0.25 eV in PBEsol. Its other charges were started only there, and on another site its levels may differ.", "Aligned by the mean electrostatic potential, HSE06's valence-band top lies 0.28 eV below r²SCAN's, and its conduction-band bottom 0.07 eV above r²SCAN's, whose gap is 1.62 eV with the supercell's settings. Unless it is said below, a deep level stays put while those edges move, so its depth changes by that edge's shift.", "It isn't known whether the defect can turn negative.", "At a charge of +1, it has 6 P at 2.96 to 3.14 Å and 4 Al at 3.55 to 3.66 Å, where Sr had 6 P at 3.03 to 3.17 Å and 4 Al at 3.54 to 3.68 Å. At a charge of 0, with one unpaired electron and 52% of the atoms' spin on one La, it has 6 P at 2.99 to 3.15 Å and 4 Al at 3.54 to 3.68 Å, where Sr had 6 P at 3.03 to 3.17 Å and 4 Al at 3.54 to 3.68 Å.", "The following capture's numbers are only for information, and aren't settled, since the energy of one of its two charges isn't. At a charge of 0 the defect can capture a hole from the valence-band top, which frees 1.82 eV. The atoms then move, by 1.4 amu^½ Å in mass-weighted distance, and give 0.17 eV to phonons, so the emission peaks at 1.65 eV. Of that relaxation, 0.09 eV is the correction for the cell's size, mostly for the ions' polarisation beyond it. The motion and its forces are only those within the cell. They relax too little within the cell for the phonons' energy to be told from noise, but by a classical estimate the band is 0.22 eV wide at half its height at 300 K. As it came, that energy is 34 meV, for a Huang–Rhys factor of 4.9, which is only for information. The two states' parabolas cross 4.0 eV up, which is the classical barrier to capture without light. Any error in HSE06's gap passes into these energies.", "Where La has a partly filled d or f shell, its levels are less sure, since r²SCAN misplaces such a shell. At a charge of −1 the extra electrons spread widely from each of the search's usual starting structures that settled in PBEsol, whose conduction band lies too low. So four distorted starting structures were relaxed again at a k-point where that band lies 0.19 eV higher. None gave a settled structure with those electrons localised in the gap. A DX centre isn't ruled out.", "At a charge of 0 the electron settles on La, whose empty 4f levels r²SCAN puts too low, so that charge's energy and levels aren't settled.", "These numbers aren't settled, and are only for information. With the Fermi level at the valence-band top, the formation energy came out at 0.99 eV at a charge of 0. Counted from the valence-band top, the runs put the level (+1/0) at 1.82 eV.", "With the Fermi level at the valence-band top, the formation energy is 8.34 eV at a charge of −3. By these runs that charge is never stable, and in a larger cell the defect may not keep it.", "With the Fermi level less than 0.83 eV above the valence-band top its energy is below zero, so it would form until it had pushed the Fermi level back.", "At a charge of −1 and −2, where it isn't stable, the last carriers may be the band's own, which only so small a cell holds near the defect. Only the nearest neighbours are listed, so longer bonds may be left out.", "The remaining notes are on the crystal's structure and ground state.", "Learned potentials relaxed some other structures of this formula and put them higher, and DFT didn't calculate them, so one may still be lower."]}, "run_times": {"this_property": ["Our DFT code, r²SCAN single point (18 atoms, 24 k-points): 9 s on 4 vCPUs (AMD EPYC).", "Our DFT code, HSE06 single point (18 atoms, 36 k-points): 84 s on 32 vCPUs (AMD EPYC).", "Our DFT code, r²SCAN single point with band energies (18 atoms, 50 k-points, bands at 4 k-points): 13 s on 4 vCPUs (AMD EPYC).", "Our DFT code, r²SCAN DFPT Γ-point phonons, permittivity and Born charges with their ground state (18 atoms, 32 k-points, further k-points of its own for the field's response): 81 s on 16 vCPUs (AMD EPYC).", "pydefect, finite-size charge corrections, 25 runs: 2 to 3 s each on 4 vCPUs, summing to 68 s.", "Its runs, timed or not, include those on the perfect crystal, and any on an element, but not those behind its hull of competing phases."]}}